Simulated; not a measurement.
{"material": "amorphous Ge₃₅Se₄₉Te₁₆", "family": "infrared chalcogenide glasses", "design": {"base": "Se", "second": "Ge", "second_percent": 35, "third": "Te", "third_percent": 16, "fourth": null, "fourth_percent": 0}, "nominal_atomic_percent": {"Ge": 35.0, "Se": 49.0, "Te": 16.0}, "method": "One cell of this glass, which learned potentials quenched from the melt and DFT then relaxed. One cell's values scatter about the glass's. The melts were cooled under a load, which was chosen to bring six trial glasses near their measured densities. So fast a quench leaves more disorder than a real glass has, and the composition may really crystallise or unmix. VASP then calculated the cells in r²SCAN+rVV10 at one k-point, without spin. A cell counts as relaxed if no force is over 0.15 eV/Å. A learned potential proposes how the ions follow a strain or a field, and directions in which it slides are pinned. That can leave one cell's modulus a fifth too high. The moduli are Voigt's averages, an upper bound. Neighbours are counted within 0.4 Å of the sum of their covalent radii but not across four-membered rings, and their means are over the atoms. The mean bond length averages each kind of bond's median. The formation energy is from the elements' crystals and molecules, whose runs had their own cutoff and k-meshes, with no correction. The electrons' responses are plain r²SCAN's. The spectrum is of independent electrons on a finer mesh, with the empty bands raised by HSE06's shift. Tauc's line is fitted where α is 100,000 to 400,000 per cm. The index is at 1550 nm, from that spectrum alone. The index leaves out the defects' absorption, below the Tauc gap or under 0.25 eV in r²SCAN. A nearly gapless cell's index can be a fifth from the others'.", "check_against_measurements": {"summary": "Against measurements on chalcogenide films and glasses, this method's mean error, and its root-mean-square error in a change, were: density 3% low and 4% (32 cases, and 1 with no value); Young's modulus 14% low and 20% (32 cases); index 7% high and 11% (18 cases); dielectric constant κ 4% high and 24% (8 cases, and 2 with no value); Tauc gap 22% low and 29% (27 cases). Over amorphous materials of all sorts, they were 1% high and 2% for 50 bond lengths, and 1% high and 13% for 53 coordination numbers. Between like materials the Tauc gap did no better than predicting no change. There were too few cases to judge dielectric constant κ. No formation energy or thermal conductivity was compared.", "properties": {"density": {"bar": "met", "least_change_taken_as_resolved": "10%"}, "Young's modulus": {"bar": "missed, with an error in a change of 20%, against a bar of 13% and 44% for predicting no change", "least_change_taken_as_resolved": "22%"}, "refractive index": {"bar": "missed, with an error in a change of 11%, against a bar of 3.5% and 22% for predicting no change", "least_change_taken_as_resolved": "13%"}, "mean bond length": {"bar": "missed, with an error in a change of 2.7% among films, against a bar of 2% and 22% for predicting no change", "least_change_taken_as_resolved": "4%"}, "mean coordination number": {"bar": "missed, with an error in a change of 13% (15% among films), against a bar of 10% and 69% for predicting no change", "least_change_taken_as_resolved": "17%"}}, "failed": {"Tauc gap, between like materials": "an error in a change of 29%, against a bar of 9% and 24% for predicting no change"}}, "atoms_in_the_cell": {"Ge": 35, "Se": 49, "Te": 16}, "density_g_per_cm3": 4.526, "youngs_modulus_gpa": 16.066, "mean_coordination": 2.7, "mean_bond_length_angstrom": 2.465, "formation_energy_ev_per_atom": -0.129, "static_dielectric_constant": 13.881, "refractive_index": 2.958, "tauc_gap_ev": 1.003, "bulk_modulus_gpa": 12.944, "shear_modulus_gpa": 6.212, "electronic_dielectric_constant": 7.983, "hse06_gap_between_levels_at_gamma_ev": 1.013, "failures": [], "structure_from_the_learned_potential": {"cubic_cell_side_angstrom": 14.445, "positions_angstrom": {"Ge": [[1.283, 5.189, 0.135], [8.742, 4.619, 13.506], [10.902, 3.221, 10.926], [11.476, 8.9, 4.627], [11.038, 6.659, 11.148], [0.013, 3.72, 3.413], [6.031, 2.22, 6.292], [3.199, 4.463, 2.786], [9.774, 7.047, 2.429], [13.313, 7.774, 2.319], [12.213, 4.647, 0.336], [2.56, 10.778, 0.895], [13.341, 5.909, 11.697], [13.862, 11.333, 13.061], [7.613, 10.232, 11.916], [14.376, 13.725, 1.588], [3.45, 11.293, 8.29], [7.964, 11.283, 3.016], [9.616, 1.175, 5.503], [5.454, 7.765, 6.523], [12.225, 2.595, 7.593], [3.444, 12.143, 3.714], [6.881, 0.502, 3.212], [0.71, 4.687, 8.916], [8.555, 8.891, 5.638], [3.288, 7.365, 14.379], [12.815, 9.879, 9.85], [12.956, 14.367, 5.476], [5.994, 6.822, 12.566], [5.899, 12.923, 10.446], [4.986, 1.555, 9.475], [4.188, 4.879, 8.186], [14.273, 11.87, 7.647], [5.902, 5.353, 1.497], [2.266, 8.246, 8.341]], "Se": [[8.514, 10.234, 14.133], [4.993, 5.817, 3.635], [5.647, 12.167, 8.223], [2.977, 9.565, 13.397], [6.288, 0.802, 0.929], [7.111, 9.067, 3.797], [13.664, 6.653, 13.957], [6.677, 4.577, 12.367], [7.774, 0.765, 6.898], [9.002, 11.179, 10.333], [11.881, 5.623, 2.656], [1.849, 13.052, 8.101], [4.201, 3.921, 0.659], [2.897, 9.897, 10.067], [4.135, 14.423, 11.003], [5.458, 11.236, 12.0], [13.918, 9.277, 11.845], [10.305, 10.487, 5.908], [4.138, 1.211, 7.261], [14.157, 9.487, 7.876], [13.911, 12.213, 5.3], [10.881, 8.461, 9.609], [9.995, 6.984, 5.079], [3.934, 3.594, 10.275], [3.727, 6.66, 12.052], [7.41, 8.746, 7.637], [2.257, 2.622, 3.819], [1.372, 6.01, 2.519], [10.848, 13.877, 6.483], [13.688, 8.29, 4.751], [7.368, 8.021, 11.076], [5.856, 2.49, 3.977], [11.164, 9.303, 2.308], [9.257, 0.77, 3.197], [9.793, 2.549, 12.931], [2.136, 4.708, 7.02], [12.954, 4.8, 8.076], [14.282, 3.197, 0.932], [14.132, 1.293, 7.054], [9.998, 6.661, 13.384], [6.255, 4.431, 7.142], [11.072, 1.453, 9.379], [4.666, 7.061, 8.869], [6.026, 7.527, 0.447], [0.625, 6.705, 10.22], [3.587, 9.801, 2.77], [13.161, 3.512, 11.787], [10.729, 3.248, 5.854], [9.82, 5.054, 9.904]], "Te": [[14.395, 10.76, 1.15], [12.406, 12.402, 9.425], [0.597, 0.547, 13.585], [1.306, 12.798, 12.102], [8.323, 13.846, 10.511], [8.242, 4.219, 1.6], [11.723, 13.574, 1.044], [3.405, 9.729, 6.228], [11.439, 12.174, 13.085], [3.636, 13.12, 1.122], [6.132, 12.746, 4.447], [12.835, 1.197, 3.26], [7.75, 13.378, 0.037], [1.348, 2.908, 10.718], [7.337, 2.123, 10.221], [6.248, 11.17, 0.843]]}}, "structure_relaxed_by_dft": {"cubic_cell_side_angstrom": 14.583, "positions_angstrom": {"Ge": [[1.259, 5.133, 0.177], [8.834, 4.715, 13.545], [11.019, 3.275, 11.022], [11.478, 8.931, 4.61], [11.21, 6.733, 11.254], [0.029, 3.71, 3.498], [6.104, 2.256, 6.406], [3.252, 4.544, 2.799], [9.851, 7.107, 2.277], [13.415, 7.84, 2.39], [12.318, 4.653, 0.334], [2.578, 11.024, 0.871], [13.487, 5.957, 11.828], [14.007, 11.539, 13.143], [7.666, 10.362, 12.034], [14.493, 14.14, 1.299], [3.458, 11.318, 8.34], [8.002, 11.309, 2.97], [9.723, 1.206, 5.662], [5.389, 7.667, 6.627], [12.384, 2.575, 7.735], [3.547, 12.543, 3.617], [7.021, 0.578, 3.268], [0.744, 4.643, 9.112], [8.496, 8.892, 5.63], [3.361, 7.46, 0.056], [12.982, 9.963, 9.989], [13.037, 14.44, 5.592], [6.047, 6.929, 12.72], [5.947, 12.998, 10.486], [5.075, 1.581, 9.628], [4.207, 4.883, 8.364], [14.407, 11.935, 7.707], [5.991, 5.439, 1.503], [2.273, 8.24, 8.485]], "Se": [[8.576, 10.39, 14.26], [5.068, 5.899, 3.645], [5.663, 12.165, 8.275], [2.961, 9.627, 13.613], [6.485, 0.837, 0.964], [6.961, 9.207, 3.889], [13.804, 6.658, 14.118], [6.736, 4.668, 12.457], [7.876, 0.859, 7.081], [9.012, 11.209, 10.355], [11.932, 5.698, 2.627], [1.899, 13.094, 8.004], [4.294, 4.003, 0.669], [2.874, 9.971, 10.145], [4.173, 14.504, 11.057], [5.497, 11.344, 12.107], [14.015, 9.375, 12.034], [10.274, 10.486, 5.909], [4.239, 1.21, 7.399], [14.281, 9.554, 7.988], [13.929, 12.252, 5.375], [11.047, 8.54, 9.734], [9.948, 7.024, 4.934], [3.991, 3.613, 10.462], [3.764, 6.768, 12.26], [7.446, 8.542, 7.663], [2.315, 2.683, 3.826], [1.396, 6.046, 2.547], [10.92, 13.99, 6.606], [13.689, 8.312, 4.844], [7.45, 8.127, 11.257], [5.935, 2.527, 4.079], [11.332, 9.396, 2.279], [9.389, 0.872, 3.337], [9.839, 2.597, 12.987], [2.17, 4.702, 7.178], [13.129, 4.775, 8.201], [14.375, 3.188, 0.979], [14.245, 1.191, 7.192], [10.165, 6.727, 13.493], [6.291, 4.453, 7.322], [11.155, 1.48, 9.499], [4.671, 7.099, 9.025], [6.103, 7.636, 0.474], [0.613, 6.748, 10.329], [3.618, 10.146, 2.802], [13.266, 3.556, 11.92], [10.935, 3.235, 5.964], [9.93, 5.133, 10.054]], "Te": [[14.542, 11.177, 1.15], [12.601, 12.499, 9.534], [0.705, 0.568, 13.231], [1.402, 12.791, 12.034], [8.397, 13.872, 10.526], [8.362, 4.325, 1.538], [11.861, 14.01, 0.924], [3.361, 9.68, 6.324], [11.625, 12.52, 13.086], [3.742, 13.351, 0.941], [6.265, 12.932, 4.412], [12.958, 1.16, 3.379], [7.903, 13.453, 0.133], [1.39, 2.78, 10.901], [7.387, 2.059, 10.571], [6.283, 11.265, 0.807]]}}, "run_times": ["melt and quench on a learned NEP in LAMMPS, and an anneal on PET-MAD-S 1.6, 6 runs (100 atoms): 960 to 1,015 s each on 4 vCPUs (AMD EPYC).", "r²SCAN+rVV10 relaxation in VASP, 6 runs (100 atoms): 441 to 1,413 s each on 16 vCPUs (AMD EPYC, Intel Xeon).", "r²SCAN response to a field in VASP, 4 runs (100 atoms): 1,812 to 2,625 s each on 16 vCPUs (AMD EPYC).", "r²SCAN+rVV10 force constants in VASP, 4 runs (100 atoms): 502 to 997 s each on 16 vCPUs (AMD EPYC, Intel Xeon).", "r²SCAN+rVV10 elastic constants in VASP, 6 runs (100 atoms): 728 to 1,623 s each on 16 vCPUs (AMD EPYC, Intel Xeon).", "HSE06 levels in VASP, 4 runs (100 atoms): 201 to 233 s each on 16 vCPUs (AMD EPYC).", "r²SCAN optical spectrum in VASP, 4 runs (100 atoms): 435 to 791 s each on 16 vCPUs (AMD EPYC)."]}